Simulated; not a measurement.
{"formula": "TiCo3", "space_group": "Pm-3m", "property": "phonon-limited electrical resistivity", "method": {"name": "An attempt at harmonic phonons and their coupling to each spin's electrons by linear response in PBEsol, without spin–orbit coupling, and then at the Boltzmann equation with the spins held as they came out, whose result our own script scales to the converged plasma energies", "program": "dft", "known_error": "It leaves out magnons and disorder of the spins, and in our tests it gave 0.24 to 0.79 times the measured resistivities of seven magnets that are ordered at 300 K, and Fe's current a polarisation of 21%, against 77% measured in a film (arXiv:2412.20531). Those runs had passed the checks that this one failed."}, "notes": ["Magnons and disorder of the spins are left out. They add to the resistivity and mix the two spins' currents, the more so the nearer the ordering temperature is, which isn't calculated here.", "These numbers are for spins that are held in order, which can itself make directions differ. If the real crystal orders only below 300 K, or not at all, then at 300 K its current isn't polarised, and any disordered moments may scatter more than the phonons do.", "It's in PBEsol since the DFT code's linear response in r²SCAN doesn't take magnets.", "The remaining notes are on the crystal's structure and ground state.", "r²SCAN puts the magnetic metals Cr, Fe and Co too low in energy beside many of their compounds, so one that has been made can seem unstable, most of all where that element is among its competing phases.", "r²SCAN can give a metal moments that are too large, or that the real one lacks, and can choose the wrong order."], "caution": "Some of these results are doubtful; see the notes after them.", "values": {"resistivity_300K_microohm_cm": null}, "structure": {"cell": {"a": 3.587}, "sites": [["Ti", "1a", 0, 0, 0], ["Co", "3c", 0, 0.5, 0.5]], "relaxed_in": "r²SCAN", "starting_structure": "a measured one from the Crystallography Open Database"}, "ground_state": {"method": "r²SCAN", "program": "dft", "energy_above_hull_meV_per_atom": 44, "magnetic_order": "ferrimagnetic"}, "notes_on_the_results": {"notes": ["No value is given. PBEsol loses or turns 82% of its moments, so the response would be of another state than the ground state's.", "The run's numbers follow all the same. They may be far off.", "The DFT code relaxed the crystal again in PBEsol, starting from the ground state's magnetic order, where its volume is 4.9% smaller. The moments within its atoms' spheres are 82% smaller than the ground state's, and its net moment is 0.63 μB per formula unit, against the ground state's 2.83. Linear response gave its harmonic phonons and their coupling to each spin's electrons, on a mesh that stands for a supercell 12 Å wide.", "With the spins held as they came out, the Boltzmann equation gives a perfect crystal 17.8 μΩ cm from phonons at 300 K. The mean free path, weighted by the current, is 5.19 nm.", "Carriers, in PBEsol: those of the majority spin have a plasma energy of 3.35 eV and 0.41 states per eV per atom, with λ = 0.27 and λ_tr = 0.29. Those of the minority have a plasma energy of 3.76 eV and 0.95 states per eV per atom, with λ = 0.79 and λ_tr = 0.79. λ_tr counts each collision by how much it turns the current.", "By Ziman's formula, each spin's conductivity goes as its plasma energy squared over λ_tr. If only phonons scatter, and no collision flips a spin, the current's spin polarisation is then +36%.", "By Drude's formula, the resistivity is scaled from the plasma energies on the Fermi surface's mesh to the converged ones. On half as many points along each axis of that mesh, it differs by 1%. For a spin that carries much of the current, the density of states on the mesh for the Fermi surface is 10% above the converged one, so λ is probably about as much too high. The phonons' own mesh wasn't refined.", "The remaining notes are on the crystal's structure and ground state.", "Learned potentials relaxed some other structures of this formula and put them higher, and DFT didn't calculate them, so one may still be lower."]}, "run_times": {"this_property": ["PBEsol single point (4 atoms, 256 k-points, spin-polarised): 5 s on 4 vCPUs (AMD EPYC).", "PBEsol relaxation, 2 runs (4 atoms, spin-polarised): 60 s (864 k-points, 9 steps) and 80 s (4,394 k-points, 4 steps) on 4 vCPUs.", "PBEsol DFPT electron–phonon coupling with its ground state and Boltzmann resistivity (4 atoms, 864 k-points, 32-point q-mesh, 16,384-point fine k- and q-mesh, spin-polarised): 9.6 min on 16 vCPUs (AMD EPYC).", "Together these used 2.7 vCPU-hours."]}}